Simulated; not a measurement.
{"formula": "MgTiMoO6", "space_group": "P4_2nm", "property": "effective masses", "method": {"name": "r²SCAN without spin–orbit coupling or phonons, as the bare bands' conductivity masses, averaged over each edge's carriers at 300 K", "program": "The DFT code and BoltzTraP2 26.3.1", "known_error": "In our tests against HSE06 with spin–orbit coupling, r²SCAN's mean masses were 8% off for the electrons of 12 semiconductors and 13% off for the holes of nine, which were mostly too light."}, "notes": ["A carrier's mass is the harmonic mean over directions.", "The distance to the next band is the least at one k-point, among the states within 0.1 eV of the edge.", "Coordinates of k are in the reciprocal axes of the conventional cell.", "The remaining notes are on the crystal's structure and ground state.", "The gap in r²SCAN is typically 20 to 30% too narrow, by our tests."], "caution": "Some of these results are doubtful; see the notes after them.", "values": {"electron_mass_mₑ": 1.8, "electron_masses_by_direction_mₑ": {"in the ab plane": 2.5, "along c": 1.2}, "electron_density_of_states_mass_mₑ": 4.4, "effective_density_of_conduction_states_at_300_K_per_cm3": 2.3e+20, "conduction_bottom_at": "near k = (0.25, 0, 0)", "distance_to_the_next_conduction_band_eV": 0.37, "hole_mass_mₑ": 2.1, "hole_masses_by_direction_mₑ": {"in the ab plane": 1.9, "along c": 2.9}, "hole_density_of_states_mass_mₑ": 2.2, "effective_density_of_valence_states_at_300_K_per_cm3": 8.3e+19, "valence_top_at": "Γ", "distance_to_the_next_valence_band_eV": 0.21}, "structure": {"cell": {"a": 4.651, "c": 8.913}, "sites": [["Mg", "2a", 0, 0, 0], ["Ti", "2a", 0, 0, 0.3303], ["Mo", "2a", 0, 0, 0.6665], ["O", "4c", 0.1876, 0.1876, 0.5017], ["O", "4c", 0.2017, 0.2017, 0.8175], ["O", "4c", 0.2065, 0.2065, 0.1747]], "relaxed_in": "r²SCAN", "starting_structure": "a calculated one from the Alexandria database"}, "ground_state": {"method": "r²SCAN", "program": "dft", "energy_above_hull_meV_per_atom": 78, "magnetic_order": "none"}, "notes_on_the_results": {"notes": ["HSE06 puts the conduction bottom at Γ, so the electrons' masses may differ from these."]}, "run_times": {"this_property": ["r²SCAN single point with band energies, 3 runs (18 atoms, 75 k-points): from 8 s (bands at 1 k-point) to 15 s (bands at 40 k-points) on 4 vCPUs (AMD EPYC), summing to 37 s.", "r²SCAN single point with band energies, 4 runs (18 atoms, 75 k-points): from 15 s (bands at 155 k-points) to 23 s (bands at 320 k-points) on 16 vCPUs (AMD EPYC), summing to 69 s.", "BoltzTraP2, band interpolation and Boltzmann transport (18 atoms, 6 bands, 439 irreducible k-points): 19 s on 4 vCPUs (AMD EPYC).", "Together these used 22 vCPU-minutes."]}}